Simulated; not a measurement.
{"formula": "PdPtF6", "space_group": "R-3", "property": "Bader charges", "method": {"name": "r²SCAN, with Bader's analysis of the density", "program": "our DFT code", "known_error": "In our tests on over 100 crystals, our DFT code's and VASP's mean charges of an element differed by 0.01 e in the median, and by about 0.3 e at most, in perchlorates, where our DFT code's match a calculation with all the electrons."}, "notes": ["A Bader charge is not an oxidation state: in a salt it's usually smaller, and in an alloy it also counts how the atoms share the space.", "Our own script averages the atoms' charges, and gives any maximum of the density on a bond between two like atoms of a non-metal or metalloid to those atoms.", "The values leave out spin–orbit coupling.", "The remaining notes are on the crystal's structure and ground state.", "With spin–orbit coupling a gap in r²SCAN is usually too narrow, so it needn't be nearer the real one than the gap without.", "r²SCAN can choose the wrong magnetic order, or give one to a crystal that really has none."], "caution": "The crystal's structure or ground state is in some doubt; see the notes after the results.", "structure": {"cell": {"a": 5.035, "c": 14.303}, "sites": [["Pd", "3a", 0, 0, 0], ["Pt", "3b", 0, 0, 0.5], ["F", "18f", 0.0102, 0.3193, 0.4206]], "relaxed_in": "r²SCAN", "starting_structure": "a measured one from the Crystallography Open Database"}, "values": {"mean_charges_e": {"Pd": 1.4, "Pt": 2.04, "F": -0.57}, "mean_basin_volumes_Å3": {"Pd": 14.5, "Pt": 12.2, "F": 13.0}}, "ground_state": {"method": "r²SCAN", "program": "our DFT code", "energy_above_hull_meV_per_atom": 0, "magnetic_order": "ferromagnetic"}, "notes_on_the_results": {"notes": ["The remaining notes are on the crystal's structure and ground state.", "Without a U, the gap in r²SCAN of a compound with moments on an open d shell can be several times too narrow."]}, "run_times": {"this_property": ["Our DFT code, r²SCAN single point with Bader charges (8 atoms, 432 k-points, spin-polarised): 20 s on 4 vCPUs (AMD EPYC)."]}}